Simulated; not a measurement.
{"material": "amorphous SiO₂/largely crystalline HfO₂ with an oxide layer of 50% Be and 50% Mg", "family": "dipole layers between amorphous silica and largely crystalline hafnia", "design": {"dopant": "Mg", "codopant": "Be", "share": 50}, "added_cations_1e14_per_cm2": {"Be": 3.63, "Mg": 3.63}, "method": "Learned potentials made this structure. NEP89 quenched the two films, and PET-MAD relaxed them, and then, with every mass set to 25 u, melted the middle of the stack at 5000 K, held it at 3200 K for 4.5 ps, cooled it to 1400 K in 9 ps and then to 100 K, and relaxed it. r²SCAN at 500 eV (PAW, Γ point, dipole correction) then relaxed it for up to 12 steps, towards 0.12 eV/Å. Atoms tagged 0 stayed where the potentials put them, and those tagged 2 moved as one body. The undoped stacks' and crystalline oxides' values were calculated beforehand in the DFT code, with the same PAW files. A threshold shift is the vacuum step of a blank, which is the same stack with a layer of HfO₂, less this stack's.", "check_against_measurements": "This method missed its check: for six elements, differences between mean shifts were 0.32 V off, where 0.25 was allowed and predicting no change gives 0.44. That supports a large change's direction, and not its size. The other quantities are unchecked. No measured shift was compared for Be.", "limits": "There is no silicon channel, gate metal or fixed charge, and the layer was put at the interface by hand. The potentials have no explicit long-range electrostatics. PET-MAD's energies favour large dipoles more than r²SCAN's do, so it probably exaggerates differences between layers. The slab's free faces can set its gap. The melt's height is fixed by an assumed volume for each oxide, which the added thickness mostly repeats.", "note": "This is one small glass. Its step scatters from glass to glass by 0.6 to 1.2 V, depending on the layer, so only the mean of many is a prediction. A state's shares are as the DFT code divides it among the atoms, and another division would give other shares.", "zero_of_the_shifts": "The blank only adds HfO₂ to HfO₂, which should shift nothing, yet its vacuum step lies 0.26 ± 0.05 V from that of the stack with no layer, for an unknown cause. So the zero of these shifts is unsure by about that much, and those from the blank were mostly more negative than the measured ones. This layer's mean shift is negative from the blank and positive from the stack with no layer, so the calculation doesn't show which way it moves a threshold.", "threshold_shift_of_all_cells_V": {"mean": -0.134, "standard_error": 0.073, "cells": 125, "mean_from_the_stack_with_no_layer": 0.137}, "r2SCAN": {"vacuum_step_hafnia_less_silica_eV": -1.839, "slab_gap_eV": 3.611, "highest_filled_state_shares": {"Si": 0.01, "O": 0.92, "Hf": 0.04, "Be": 0.02, "Mg": 0.0}, "lowest_empty_state_shares": {"Si": 0.0, "O": 0.39, "Hf": 0.61, "Be": 0.0, "Mg": 0.0}, "threshold_shift_V": -0.027, "largest_force_left_eV_per_angstrom": 0.568, "dopants": {"Be": {"effective_coordination_number": 3.08, "oxygen_bond_angstrom": 1.573, "share_of_its_oxygens_on_Si": 0.54, "share_of_its_oxygens_on_Hf": 0.62}, "Mg": {"effective_coordination_number": 4.12, "oxygen_bond_angstrom": 2.002, "share_of_its_oxygens_on_Si": 0.71, "share_of_its_oxygens_on_Hf": 0.57}}, "Si_O_Si_bridges": 38, "oxygens_on_one_Si": 20, "O_O_bonds": 0}, "structure_from_the_learned_potentials": {"cell_angstrom": [10.5, 10.5, 28.0], "elements": "Si O O O O Si O Si O O O O O O O O Si O O O O Si Si O Si Si Si Si O O O O O O O O O Si O O O Si Si O O O Si O Si Si Si Si O O Si O O O O O O O Si Si O O Si Si O Si O O O O O O O Hf O O O O O O Hf Hf Hf Hf Hf Hf Hf O O Hf Hf Hf Hf Hf Hf Hf Hf Hf Hf O O O O O Hf O O O Hf O O Hf O O O O O O O O O O O O O Hf O O Hf O O O O O Hf O O O O O Be O O O O Mg O Mg Be Be O Mg O Be Mg O", "tags": "0000011001100101111111111000100010000001101111100111010010010100111111102211121211121211122221211111122122122111212211122212221222112222111221121111111111111111", "positions_angstrom": [[9.438, 1.567, 7.429], [3.667, 6.087, 7.588], [10.252, 8.343, 5.808], [7.912, 2.169, 7.582], [0.241, 3.894, 8.71], [10.337, 7.87, 15.749], [8.674, 0.066, 13.306], [0.986, 3.529, 7.336], [6.335, 0.138, 7.343], [7.421, 4.893, 12.813], [5.624, 9.558, 10.348], [3.45, 8.221, 9.112], [4.907, 9.695, 5.451], [1.419, 2.15, 10.711], [9.073, 8.654, 8.308], [0.842, 2.013, 13.344], [1.928, 2.46, 12.224], [7.762, 0.385, 10.705], [2.17, 4.05, 12.279], [4.804, 0.889, 14.456], [10.278, 3.688, 16.865], [6.138, 8.014, 10.654], [8.712, 0.84, 11.921], [9.461, 6.607, 15.529], [10.324, 5.065, 9.765], [6.342, 1.71, 7.698], [2.511, 9.424, 8.521], [1.383, 8.343, 6.012], [9.734, 9.286, 15.342], [2.467, 2.821, 7.459], [5.47, 8.047, 7.392], [5.261, 2.635, 6.882], [3.256, 1.607, 12.517], [9.355, 0.16, 6.648], [1.267, 4.969, 6.662], [10.402, 2.577, 6.573], [9.43, 6.233, 9.048], [3.481, 10.419, 5.863], [10.253, 1.352, 8.823], [1.75, 10.273, 9.659], [5.426, 6.867, 9.704], [2.72, 5.62, 6.342], [4.754, 1.881, 13.152], [9.454, 4.516, 11.017], [5.892, 1.619, 9.288], [5.912, 7.737, 12.246], [1.837, 5.584, 11.846], [7.583, 8.795, 6.063], [6.082, 9.27, 6.528], [6.161, 0.602, 10.547], [5.239, 8.115, 13.673], [9.132, 7.732, 9.628], [2.229, 6.995, 5.578], [10.205, 0.296, 11.251], [9.071, 9.065, 6.719], [2.196, 9.582, 5.293], [7.429, 8.057, 17.249], [1.453, 8.596, 7.618], [3.56, 4.339, 5.675], [7.702, 7.838, 10.373], [3.37, 10.364, 7.504], [10.257, 8.19, 10.648], [4.518, 7.212, 8.4], [3.714, 2.834, 6.362], [1.258, 0.367, 17.478], [1.241, 5.593, 10.34], [2.353, 0.819, 16.374], [8.699, 4.014, 12.361], [4.94, 3.371, 13.631], [0.668, 0.913, 10.045], [5.693, 1.298, 11.93], [3.457, 1.497, 5.432], [0.319, 9.755, 20.68], [3.824, 1.982, 20.889], [8.981, 8.489, 19.1], [9.588, 4.186, 13.749], [2.324, 10.346, 15.094], [7.322, 0.509, 22.269], [4.005, 8.569, 16.991], [7.318, 9.755, 20.682], [3.823, 6.062, 16.938], [2.021, 4.591, 15.223], [2.071, 3.455, 19.01], [5.57, 6.916, 22.7], [7.351, 4.599, 18.59], [3.822, 0.508, 22.268], [8.978, 1.999, 17.174], [7.318, 9.747, 18.451], [2.183, 7.727, 13.421], [2.07, 8.346, 21.165], [9.071, 3.1, 21.185], [9.069, 4.474, 22.654], [2.072, 1.659, 22.704], [0.331, 4.553, 18.582], [5.571, 8.346, 21.165], [0.215, 9.63, 18.596], [2.367, 7.389, 17.214], [5.579, 1.994, 17.3], [5.693, 6.993, 16.417], [3.816, 4.653, 18.44], [4.08, 9.772, 18.593], [7.32, 5.766, 22.279], [3.82, 5.766, 22.279], [0.194, 7.966, 17.391], [9.07, 6.915, 22.7], [5.569, 9.72, 22.632], [5.499, 3.284, 19.003], [2.068, 4.474, 22.654], [5.572, 3.098, 21.186], [1.466, 7.62, 15.372], [7.252, 0.577, 16.704], [0.86, 6.306, 12.926], [0.32, 5.765, 22.278], [4.587, 6.798, 14.395], [3.818, 4.506, 20.7], [0.321, 0.509, 22.268], [3.779, 0.798, 17.204], [2.181, 8.726, 18.957], [9.868, 1.593, 15.501], [0.319, 4.507, 20.698], [5.57, 4.474, 22.653], [7.321, 4.508, 20.699], [1.861, 5.899, 18.472], [0.321, 1.984, 20.889], [9.073, 9.718, 22.633], [2.069, 6.915, 22.698], [6.294, 8.606, 14.808], [3.821, 7.23, 20.883], [0.32, 7.229, 20.881], [9.071, 8.345, 21.165], [0.996, 9.201, 12.882], [9.109, 3.252, 19.067], [2.072, 3.098, 21.185], [9.072, 1.658, 22.707], [7.32, 7.229, 20.882], [7.322, 1.984, 20.89], [7.291, 3.175, 17.089], [5.62, 8.608, 19.088], [0.506, 3.371, 14.929], [5.573, 1.658, 22.707], [2.072, 9.721, 22.633], [4.188, 3.473, 16.826], [9.144, 0.429, 18.468], [3.816, 9.754, 20.68], [3.009, 3.598, 15.779], [3.104, 6.588, 12.008], [8.954, 5.836, 18.391], [3.922, 9.069, 13.446], [2.139, 2.298, 15.839], [5.631, 5.1, 13.737], [5.838, 5.802, 18.252], [8.33, 5.527, 14.534], [0.149, 9.205, 11.631], [8.674, 7.328, 18.006], [6.643, 5.618, 15.47], [0.166, 0.165, 14.167], [8.54, 2.424, 12.085], [3.669, 10.361, 14.285], [7.825, 9.883, 14.99], [5.708, 0.592, 18.747]]}, "structure_after_r2SCAN": {"cell_angstrom": [10.5, 10.5, 28.0], "elements": "Si O O O O Si O Si O O O O O O O O Si O O O O Si Si O Si Si Si Si O O O O O O O O O Si O O O Si Si O O O Si O Si Si Si Si O O Si O O O O O O O Si Si O O Si Si O Si O O O O O O O Hf O O O O O O Hf Hf Hf Hf Hf Hf Hf O O Hf Hf Hf Hf Hf Hf Hf Hf Hf Hf O O O O O Hf O O O Hf O O Hf O O O O O O O O O O O O O Hf O O Hf O O O O O Hf O O O O O Be O O O O Mg O Mg Be Be O Mg O Be Mg O", "tags": "0000011001100101111111111000100010000001101111100111010010010100111111102211121211121211122221211111122122122111212211122212221222112222111221121111111111111111", "positions_angstrom": [[9.438, 1.567, 7.429], [3.667, 6.087, 7.588], [10.252, 8.343, 5.808], [7.912, 2.169, 7.582], [0.241, 3.894, 8.71], [10.794, 7.696, 15.585], [8.835, -0.025, 13.217], [0.986, 3.529, 7.336], [6.335, 0.138, 7.343], [7.726, 4.667, 13.047], [5.702, 9.569, 10.406], [3.45, 8.221, 9.112], [4.907, 9.695, 5.451], [1.581, 2.18, 10.55], [9.073, 8.654, 8.308], [1.204, 1.95, 13.194], [2.201, 2.444, 12.026], [7.901, 0.393, 10.621], [2.445, 4.035, 12.06], [5.0, 0.549, 14.332], [10.761, 3.472, 16.729], [6.197, 7.999, 10.635], [8.849, 0.788, 11.864], [9.924, 6.393, 15.677], [10.386, 5.097, 9.738], [6.342, 1.71, 7.698], [2.511, 9.424, 8.521], [1.383, 8.343, 6.012], [10.106, 9.006, 14.995], [2.467, 2.821, 7.459], [5.47, 8.047, 7.392], [5.261, 2.635, 6.882], [3.535, 1.572, 12.243], [9.355, 0.16, 6.648], [1.267, 4.969, 6.662], [10.402, 2.577, 6.573], [9.43, 6.233, 9.048], [3.481, 10.419, 5.863], [10.253, 1.352, 8.823], [1.776, 10.257, 9.668], [5.454, 6.879, 9.683], [2.72, 5.62, 6.342], [4.882, 1.66, 13.15], [9.616, 4.559, 11.058], [5.93, 1.616, 9.306], [6.068, 7.64, 12.199], [2.029, 5.553, 11.659], [7.583, 8.795, 6.063], [6.082, 9.27, 6.528], [6.296, 0.6, 10.539], [5.612, 7.734, 13.735], [9.176, 7.737, 9.614], [2.229, 6.995, 5.578], [10.341, 0.319, 11.204], [9.071, 9.065, 6.719], [2.196, 9.582, 5.293], [7.916, 7.776, 17.159], [1.453, 8.596, 7.618], [3.56, 4.339, 5.675], [7.754, 7.845, 10.341], [3.37, 10.364, 7.504], [10.317, 8.185, 10.616], [4.518, 7.212, 8.4], [3.714, 2.834, 6.362], [1.565, 0.482, 17.485], [1.354, 5.612, 10.189], [2.717, 0.707, 16.358], [9.031, 3.922, 12.428], [4.906, 3.091, 13.923], [0.745, 0.957, 9.984], [5.988, 1.33, 11.969], [3.457, 1.497, 5.432], [0.829, 9.46, 20.515], [4.334, 1.686, 20.723], [9.541, 8.208, 18.924], [10.028, 4.069, 13.734], [2.603, 10.067, 15.206], [7.832, 0.213, 22.104], [4.501, 8.332, 16.779], [7.828, 9.459, 20.516], [4.306, 5.829, 16.922], [2.611, 4.39, 15.018], [2.577, 3.238, 18.849], [6.08, 6.62, 22.534], [7.828, 4.33, 18.376], [4.332, 0.212, 22.102], [9.508, 1.737, 17.053], [7.815, 9.481, 18.308], [2.337, 7.723, 13.146], [2.58, 8.051, 20.999], [9.581, 2.804, 21.019], [9.579, 4.178, 22.488], [2.582, 1.363, 22.539], [0.817, 4.33, 18.44], [6.081, 8.05, 20.999], [0.717, 9.485, 18.47], [2.829, 7.172, 16.981], [6.065, 1.696, 17.166], [6.171, 6.734, 16.48], [4.337, 4.331, 18.278], [4.572, 9.484, 18.431], [7.83, 5.47, 22.114], [4.33, 5.47, 22.113], [0.803, 8.018, 17.134], [9.58, 6.619, 22.534], [6.079, 9.424, 22.466], [6.004, 2.966, 18.846], [2.578, 4.178, 22.488], [6.082, 2.802, 21.02], [1.88, 7.353, 15.121], [7.723, 0.267, 16.553], [1.045, 6.241, 12.76], [0.83, 5.469, 22.112], [5.272, 6.323, 14.46], [4.329, 4.21, 20.534], [0.832, 0.213, 22.102], [4.155, 0.588, 17.171], [2.687, 8.524, 18.76], [10.38, 1.387, 15.369], [0.83, 4.211, 20.533], [6.08, 4.178, 22.488], [7.831, 4.212, 20.533], [2.171, 5.749, 18.224], [0.831, 1.688, 20.724], [9.584, 9.423, 22.467], [2.579, 6.619, 22.532], [6.713, 8.308, 14.783], [4.331, 6.934, 20.717], [0.83, 6.933, 20.716], [9.581, 8.049, 20.999], [1.288, 9.274, 12.637], [9.585, 2.977, 18.909], [2.583, 2.802, 21.019], [9.582, 1.362, 22.541], [7.83, 6.933, 20.716], [7.833, 1.688, 20.725], [7.79, 2.841, 16.937], [6.102, 8.296, 18.909], [1.046, 3.248, 14.836], [6.084, 1.362, 22.541], [2.582, 9.425, 22.468], [4.734, 3.222, 16.665], [9.571, 0.167, 18.361], [4.326, 9.458, 20.514], [3.736, 3.329, 15.322], [3.279, 6.589, 11.793], [9.421, 5.574, 18.295], [4.191, 8.592, 13.747], [2.692, 2.102, 15.598], [6.097, 4.621, 14.109], [6.252, 5.516, 18.343], [8.789, 5.3, 14.696], [0.335, 9.265, 11.457], [9.131, 7.044, 17.879], [7.216, 5.21, 15.82], [0.494, 0.078, 14.011], [8.809, 2.371, 12.065], [3.988, 9.924, 14.499], [8.182, 9.629, 14.86], [6.193, 0.289, 18.592]]}, "run_times": ["melt and quench of 2 cells with the learned potential PET-MAD, 64 runs (160 atoms): 2,148 to 7,943 s each on 4 vCPUs (AMD EPYC, Intel Xeon).", "r²SCAN relaxation, 126 runs (160 atoms): 101 to 791 s each on 16 vCPUs (AMD EPYC, Intel Xeon).", "HSE06 single point, 4 runs (160 atoms): 426 to 880 s each on 16 vCPUs (AMD EPYC, Intel Xeon)."]}